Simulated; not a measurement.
{"formula": "Hg7InS6Cl5", "space_group": "P-1", "property": "relaxed structure and ground state", "method": {"name": "BLYP", "program": "dft", "in_general": "The crystal is relaxed with density functional theory in a plane-wave PAW code, using BLYP, a GGA functional, with spin. DFT starts from a learned potential's guess (PET-MAD or PET-OMat) where that lies near the starting structure, and from the starting structure too where the guess goes far. A few collinear magnetic orders are tried wherever a moment survives, and the relaxation keeps the starting symmetry unless such an order lowers it. All this is at 0 K, for perfectly ordered crystals, without zero-point energy, spin–orbit coupling, a Hubbard U or long-range dispersion forces."}, "values": {"volume_Å3_per_atom": 31.81, "density_g_per_cm3": 5.19, "formation_energy_eV_per_atom": -0.348, "band_gap_eV": 1.22, "least_direct_gap_eV": 1.22, "magnetic_order": "none"}, "structure": {"cell": {"a": 8.023, "b": 11.662, "c": 14.73, "alpha": 111.68, "beta": 108.48, "gamma": 88.36}, "sites": [["Hg", "1a", 0, 0, 0], ["Hg", "1h", 0.5, 0.5, 0.5], ["Hg", "2i", 0.0608, 0.402, 0.6749], ["Hg", "2i", 0.247, 0.4069, 0.9489], ["Hg", "2i", 0.251, 0.102, 0.5765], ["Hg", "2i", 0.3343, 0.7329, 0.9502], ["Hg", "2i", 0.3907, 0.9742, 0.2261], ["Hg", "2i", 0.3686, 0.4496, 0.2259], ["In", "2i", 0.1037, 0.8518, 0.6786], ["S", "2i", 0.0795, 0.5284, 0.8543], ["S", "2i", 0.1358, 0.2695, 0.5242], ["S", "2i", 0.1547, 0.8518, 0.0669], ["S", "2i", 0.3483, 0.5985, 0.3844], ["S", "2i", 0.3567, 0.2876, 0.0599], ["S", "2i", 0.3705, 0.9246, 0.6134], ["Cl", "2i", 0.0373, 0.949, 0.3296], ["Cl", "2i", 0.1398, 0.2018, 0.2597], ["Cl", "2i", 0.2331, 0.644, 0.6523], ["Cl", "2i", 0.3125, 0.949, 0.8655], ["Cl", "2i", 0.5178, 0.344, 0.8518]], "relaxed_in": "BLYP", "starting_structure": "a measured one from the Crystallography Open Database", "before_relaxation": {"space_group": "P-1", "cell": {"a": 7.374, "b": 10.452, "c": 13.752, "alpha": 109.41, "beta": 105.26, "gamma": 93.75}, "sites": [["Hg", "1a", 0, 0, 0], ["Hg", "1h", 0.5, 0.5, 0.5], ["Hg", "2i", 0.0148, 0.3855, 0.6596], ["Hg", "2i", 0.2109, 0.3607, 0.9411], ["Hg", "2i", 0.2867, 0.1203, 0.5649], ["Hg", "2i", 0.3077, 0.7033, 0.9374], ["Hg", "2i", 0.3717, 0.9579, 0.2282], ["Hg", "2i", 0.3756, 0.4559, 0.2281], ["In", "2i", 0.1152, 0.8596, 0.675], ["S", "2i", 0.0421, 0.4943, 0.851], ["S", "2i", 0.1317, 0.2855, 0.5098], ["S", "2i", 0.1322, 0.8337, 0.0635], ["S", "2i", 0.3645, 0.6214, 0.3912], ["S", "2i", 0.3704, 0.2683, 0.071], ["S", "2i", 0.3945, 0.9292, 0.6024], ["Cl", "2i", 0.0248, 0.9227, 0.3256], ["Cl", "2i", 0.1414, 0.2077, 0.2518], ["Cl", "2i", 0.2512, 0.6418, 0.6649], ["Cl", "2i", 0.3202, 0.9719, 0.8652], ["Cl", "2i", 0.4873, 0.3219, 0.8307]]}}, "measured": ["The calculation began from the structure of COD 4328966 (Liu et al., Inorganic Chemistry, 2012, doi:10.1021/ic202746y)."], "notes_on_the_results": {"notes": ["Relaxed Hg₇InS₆Cl₅: space group P-1, 38 atoms in the primitive cell, 31.81 Å³ per atom, 5.19 g/cm³", "Neighbours: Hg1, Hg2 and Hg7 have 2 S at 2.40 to 2.45 Å (174 to 180° apart). Hg3 has 3 S (1 at 2.44, 1 at 2.46 and 1 at 3.12 Å, the nearest two 162° apart) [HgS₃, flat, with angles of 88, 109 and 162°]. Hg4 has 2 S at 2.43 and 2.47 Å (166° apart) and 2 Cl at 2.90 and 3.33 Å [HgS₂Cl₂, with angles of 87 to 166°]. Hg5 has 2 S at 2.41 and 2.43 Å (175° apart) and 2 Cl at 3.21 and 3.28 Å [HgS₂Cl₂, with angles of 79 to 175°; 1 more Cl at 3.92 Å]. Hg6 has 3 S (1 at 2.53, 1 at 2.58 and 1 at 2.80 Å) and 2 Cl at 3.18 and 3.22 Å. Hg8 has 2 S at 2.39 and 2.45 Å (174° apart) and 1 Cl at 3.28 Å [HgS₂Cl, flat, with angles of 89, 95 and 174°; 1 more Cl at 3.50 Å]. In has 4 Cl (1 at 2.55, 1 at 2.56 and 2 at 2.58 Å) and 2 S at 2.83 and 2.87 Å [InCl₄S₂ octahedron, angles 86 to 97°]. S1 has 3 Hg (1 at 2.43, 1 at 2.46 and 1 at 2.80 Å, the nearest two 102° apart). S2 and S6 have 2 Hg at 2.41 to 2.44 Å (101° apart) and 1 In at 2.83 to 2.87 Å. S3 and S5 have 3 Hg at 2.42 to 2.58 Å. S4 has 3 Hg (1 at 2.39, 1 at 2.40 and 1 at 3.12 Å, the nearest two 99° apart). Cl1 has 1 In at 2.58 Å and 2 Hg at 3.21 and 3.28 Å. Cl2 and Cl3 have 1 In at 2.55 to 2.58 Å. Cl4 has 1 In at 2.56 Å and 1 Hg at 3.18 Å (In–Cl–Hg 104°). Cl5 has 4 Hg at 2.90 to 3.33 Å. The shortest Hg–Hg distance is 3.65 Å.", "DFT ends in this structure from a learned potential's guess, which lay near the starting structure.", "Formation energy: −0.348 eV per atom, from solid Hg (space group R-3m), tetragonal In (space group I4/mmm), orthorhombic S₈ (space group Fddd) and Cl₂ molecules.", "Magnetism: no moments survive from a start with parallel spins.", "Band gap (BLYP): 1.22 eV, direct, at Γ."]}, "run_times": {"this_calculation": ["The learned potential PET-MAD, first guess at the structure, which DFT may not use (38 atoms): 15 s on 4 vCPUs (AMD EPYC).", "BLYP single point (38 atoms, 12 k-points, spin-polarised): 47 s on 16 vCPUs (Intel Xeon).", "BLYP relaxation, 3 runs (38 atoms): from 11 s (12 k-points, 2 steps) to 2.8 min (12 k-points, 12 steps) on 16 vCPUs, summing to 3.4 min.", "BLYP single point with band energies, 2 runs (38 atoms, 12 k-points): 21 s (bands at 7 k-points) and 45 s (bands at 76 k-points) on 16 vCPUs.", "Together these used 85 vCPU-minutes."]}}